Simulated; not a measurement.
{"property": "formation energy and charge levels of a defect in a 2D semiconductor or insulator", "host": "monolayer MoSe₂ (2H)", "formula": "MoSe2", "defect": "Si on a site of Se", "symbol": "Si_Se", "series": ["Atoms on a site of Se, in monolayer MoSe₂, with what is put in changing", "Monolayers with Si on the site of an anion, with the host changing"], "method": "Plane-wave PAW DFT in our DFT code, on a free-standing monolayer that repeats only in its plane, with no symmetry and no vibrations. r²SCAN+rVV10 made 70 rough relaxations in a cell of 48 sites at one k-point, from different sites, remade bonds, random moves and net spins, and from the lowest neutral shapes among 120 relaxations in the learned potential PET-MAD and in another. r²SCAN+rVV10 relaxed the lowest few at each charge in the main cell of 108 sites at Γ, and HSE06, which has no dispersion here, relaxed the lowest few of those, and each charge's shape at the next. r²SCAN+rVV10 also tried HSE06's lowest. rev-vdW-DF2 relaxed only r²SCAN+rVV10's lowest, or failing that HSE06's. Each of these three functionals has its own lattice, which is held. Forces were brought under 0.025 eV/Å. The charges from −2 to +2 were tried. The screened hybrid is a single point on HSE06's structure. It is r²SCAN with a share of exact exchange that follows the sheet's calculated screening, from 6% at short range to 100% at long range. Spin–orbit coupling is only in the values that name it, which are single points with any moment along the normal. Each listed charge's lowest state in the main cell was tested by our DFT code's search for lower electronic states. A charged cell is corrected to a lone defect by our own form of the dielectric-slab correction (after Komsa and others, Phys. Rev. X 4, 031044), with r²SCAN+rVV10's static polarisabilities and the far atoms' potentials. The large cell has 243 sites. VASP 6.6.1 repeated r²SCAN+rVV10's structures as single points.", "lab_check_and_known_error": "This kind missed its lab check for levels, sites and ionisation energies, and passed it for the type of doping. The levels were measured by tunnelling in Mo and W dichalcogenides on substrates, while these sheets are free, and are themselves uncertain by 0.1 to 0.35 eV. With spin–orbit shifts added, HSE06's one-electron levels missed 21 measured depths by 0.30 eV on average (14% of the gap, against a mark of 10%), mostly by being shallower, and ordered 87% of clearly different pairs rightly. Its charge transition levels missed 12 by 0.29 eV (15%), the screened hybrid's by 0.27 (14%), and both ordered only 55% rightly. HSE06 had the measured type of doping in 24 of 26 cases, and the site, shape or spin in 10 of 14, some of them measured on thicker crystals, and two hosts' ionisation energies missed by 3% on average. Before doubtful measurements were set aside those were 25 of 29, 10 of 15 and, for three hosts, 6%. No formation energy was checked against a measurement. In r²SCAN+rVV10, and mostly in Mo and W dichalcogenides, a cell about twice as large moved formation energies and levels by 0.02 eV on average (under 1% of the mean energy or gap), though a shallow carrier's can move by 0.2. In that functional VASP repeated 49 formation energies to 0.02 eV on average (0.7% of their mean size), and 99 levels to under 0.01 eV (0.3% of the gap). In 59 cases from across this kind, a search with three times the starts found an HSE06 state that was over 0.1 eV lower (4% of a typical gap) at 10 of 195 charges, by up to 0.85 eV, though at none in a Mo or W dichalcogenide.", "definitions": "A defect counts as named while its guests stay near their sites and no other atom leaves its own by most of a bond. Other defects of the same atoms, such as swaps, weren't searched in full. Charge transition levels are thermodynamic, between the lowest shapes and spins found at each charge, and include the weakly screened energy of charging a sheet in vacuum. Of the band gaps, only the screened hybrid's and G₀W₀'s have that energy too, so a level just beyond another method's edge (a negative depth) can be inside a free sheet's gap. The screened hybrid's depths can be a few tenths of an eV too large, as its gap is mostly wider than G₀W₀'s and lacks spin–orbit coupling. A substrate or a dielectric would narrow the gap, and make donors and acceptors shallower. A carrier spreads over the cell if its mean weight on the outer half of the atoms is over 60% of that on all. A charge that is only such a carrier isn't counted, and a method that doesn't hold a charge has no value for its levels. A defect that is positive at mid-gap acts as a donor, and one that is negative as an acceptor, while a neutral one may still be a deep trap. There two charges are given where a level lies within 0.1 eV, and a neutral defect's spread carrier counts as given up. The screening length is 2π times the in-plane polarisability. One-electron levels are Kohn–Sham eigenvalues above that method's valence band, aligned by the far atoms with no charge correction. They're among the ten bands on either side of the last filled one, less those that spread over the cell. Without spin or spin–orbit coupling each holds two electrons. HSE06's solid reservoirs have r²SCAN+rVV10's cells, which are scaled to its own minimum unless they hold layers, chains or molecules. In a limit that is rich in one of the host's elements, the monolayer sets the other's, and no further compound is considered. A method in which the monolayer is unstable against its elements has no such limits. Heights count from the bent sheet, and nearest atoms are in Å from the defect's middle, with z along the normal. Moments are Hirshfeld's. A small v is a vacancy.", "notes": ["At the charge +2, r²SCAN+rVV10 didn't hold a further hole at the defect.", "In HSE06 the level to the charge -2 lies well inside the conduction band, and isn't listed.", "In the screened hybrid the charge +1 is stable over less than 0.15 eV, which is within the method's error."], "host_values": {"lattice_constants_Å": {"HSE06": [3.281], "r²SCAN+rVV10": [3.304], "rev-vdW-DF2": [3.304]}, "bonds_in_HSE06_Å": {"Mo–Se": [2.51]}, "band_gap_eV": {"HSE06": 1.98, "screened hybrid": 2.44, "r²SCAN+rVV10": 1.57, "rev-vdW-DF2": 1.49, "r²SCAN+rVV10 with spin–orbit coupling": 1.46, "G₀W₀ from r²SCAN, on HSE06's structure": 2.18}, "valence_band_from_the_vacuum_eV": {"HSE06": -5.72, "screened hybrid": -5.99, "r²SCAN+rVV10": -5.58, "rev-vdW-DF2": -5.53, "r²SCAN+rVV10 with spin–orbit coupling": -5.48}, "static_screening_length_in_r²SCAN+rVV10_Å": 49.5, "carriers_trapped_by_the_perfect_sheet": {"about": "In the same cells and methods, the sheet with no defect was searched for a pair of holes or of electrons that traps itself, from joined atoms and broken bonds, and in HSE06 for a single carrier, from a few distortions. A positive depth means that they are lower trapped than in the band, and a negative one that the state is metastable. No barrier to trapping was calculated, and none of this was checked against a measurement.", "states": [{"carriers": "an electron", "structure_in_HSE06": "No bond is made or broken. The largest moment is 0.53 μB, on Mo.", "transition": "(0/-1)", "below_the_conduction_band_eV": {"HSE06": -0.29, "screened hybrid": -0.07}}]}, "formation_energy_eV_per_formula_unit": {"HSE06": -2.31, "r²SCAN+rVV10": -2.05, "rev-vdW-DF2": -1.85}}, "formation_energy_when_neutral_eV": {"from diamond-structure Si and solid Se (P3_121)": {"HSE06": 2.88, "r²SCAN+rVV10": 2.92, "rev-vdW-DF2": 2.7, "r²SCAN+rVV10 in the large cell": 2.92, "r²SCAN+rVV10 in VASP": 2.94}, "on the two limits": "They are lower bounds, since a guest's own compounds with the host's elements may form first, which can raise them by several eV.", "Mo-rich, with Si from diamond-structure Si": {"HSE06": 1.73, "r²SCAN+rVV10": 1.9, "rev-vdW-DF2": 1.78}, "Se-rich, with Si from diamond-structure Si": {"HSE06": 2.88, "r²SCAN+rVV10": 2.92, "rev-vdW-DF2": 2.7}}, "charge_with_the_Fermi_level_at_mid_gap": {"HSE06": "0", "screened hybrid": "0", "r²SCAN+rVV10": "0", "rev-vdW-DF2": "0"}, "charges_stable_within_the_gap": {"HSE06": [0, -1], "screened hybrid": [1, 0, -1]}, "charge_transition_levels": [{"transition": "(+1/0)", "caution": "Some of these results are doubtful; see the notes after them.", "from_the_vacuum_eV": {"HSE06": -5.91, "screened hybrid": -5.88}, "above_the_valence_band_eV": {"HSE06": -0.19, "screened hybrid": 0.1}, "below_the_conduction_band_eV": {"HSE06": 2.16, "screened hybrid": 2.33}, "notes_on_the_results": {"caution": ["The defect overlaps its images, so this value depends on the cell's size."]}}, {"transition": "(0/-1)", "from_the_vacuum_eV": {"HSE06": -4.57, "screened hybrid": -4.66, "r²SCAN+rVV10": -4.62, "rev-vdW-DF2": -4.57, "r²SCAN+rVV10 with spin–orbit coupling": -4.62, "r²SCAN+rVV10 in the large cell": -4.62, "r²SCAN+rVV10 in VASP": -4.63}, "above_the_valence_band_eV": {"HSE06": 1.15, "screened hybrid": 1.33, "r²SCAN+rVV10": 0.96, "rev-vdW-DF2": 0.96, "r²SCAN+rVV10 with spin–orbit coupling": 0.86, "r²SCAN+rVV10 in the large cell": 0.96}, "below_the_conduction_band_eV": {"HSE06": 0.82, "screened hybrid": 1.11, "r²SCAN+rVV10": 0.61, "rev-vdW-DF2": 0.53, "r²SCAN+rVV10 with spin–orbit coupling": 0.6, "r²SCAN+rVV10 in the large cell": 0.61}}], "agreement_of_the_methods": "HSE06, r²SCAN+rVV10 and rev-vdW-DF2 agree on the sign of the formation energy from the elements, and span 0.22 eV, or 8% of the largest. HSE06, screened hybrid, r²SCAN+rVV10 and rev-vdW-DF2 agree on its charge at mid-gap. From the vacuum, the 2 functionals' (+1/0) levels span 0.03 eV, or 2% of HSE06's gap. From the vacuum, the 4 functionals' (0/-1) levels span 0.09 eV, or 5% of HSE06's gap.", "states": [{"charge": 1, "method": "HSE06", "net_spin_μB": 1, "structure": "One Si lies 0.55 Å inwards from a site of Se, with 3 Mo at 2.37 Å and 1 Se at 2.62 Å.", "largest_moments_μB": ["Mo 0.13", "Mo 0.11", "Mo 0.11", "Mo 0.10"], "Bader_charges_e": ["Si +0.40"], "one_electron_levels_in_the_gap_eV": {"HSE06": ["1.61: up, empty, 41% on Si, 35% on Mo, 25% on Se", "1.82: up, empty, 75% on Mo, 24% on Se", "1.95: up, empty, 66% on Mo, 34% on Se", "0.23: down, empty, 72% on Mo, 25% on Se", "1.63: down, empty, 40% on Si, 34% on Mo, 25% on Se"]}, "charge_correction_eV": 0.72, "nearest_atoms": ["Si 0.00 0.00 1.08", "Mo 0.03 -2.08 -0.06", "Mo -1.79 1.06 -0.06", "Mo 1.81 1.04 -0.06", "Se 0.01 0.00 -1.54", "Se -3.29 0.01 1.64", "Se -1.64 -2.86 1.64", "Se 3.31 0.01 1.64", "Se 1.66 2.86 1.64", "Se 1.66 -2.86 1.65", "Se -1.64 2.87 1.65"]}, {"charge": 0, "method": "HSE06", "net_spin_μB": 0, "structure": "One Si lies 0.55 Å inwards from a site of Se, with 3 Mo at 2.36 Å and 1 Se at 2.63 Å.", "Bader_charges_e": ["Si +0.43"], "one_electron_levels_in_the_gap_eV": {"HSE06": ["1.66: empty, 40% on Si, 34% on Mo, 26% on Se"], "r²SCAN+rVV10 with spin–orbit coupling": ["1.17 (×2): empty"]}, "nearest_atoms": ["Si 0.00 0.00 1.08", "Mo 0.00 -2.07 -0.06", "Mo 1.79 1.04 -0.06", "Mo -1.80 1.04 -0.06", "Se 0.00 0.00 -1.55", "Se -3.30 0.00 1.64", "Se -1.65 2.86 1.64", "Se 1.65 -2.86 1.64", "Se 3.30 0.00 1.64", "Se 1.65 2.86 1.64", "Se -1.65 -2.86 1.64"], "next_states_found": [{"higher_by_eV": {"HSE06": 0.44}, "net_spin_μB": 2, "structure": "One Si lies 0.11 Å inwards and 0.08 Å sideways from a site of Se, with 3 Mo at 2.43, 2.47 and 2.53 Å."}]}, {"charge": -1, "method": "HSE06", "net_spin_μB": 1, "structure": "One Si lies 0.17 Å inwards from a site of Se, with 3 Mo at 2.45 Å.", "largest_moments_μB": ["Si 0.57", "Mo 0.07", "Mo 0.07", "Mo 0.07"], "Bader_charges_e": ["Si +0.17"], "one_electron_levels_in_the_gap_eV": {"HSE06": ["0.22: up, filled, 42% on Si, 37% on Mo, 21% on Se", "0.16 (×2): down, filled, 69% on Mo, 25% on Se, 6% on Si", "1.85: down, empty, 39% on Si, 36% on Mo, 25% on Se"], "r²SCAN+rVV10 with spin–orbit coupling": ["0.04: filled", "0.13: filled", "0.17: filled", "0.20: filled", "1.43: empty"]}, "charge_correction_eV": 0.72, "nearest_atoms": ["Si 0.00 0.00 1.44", "Mo 0.00 -1.93 -0.07", "Mo 1.67 0.97 -0.07", "Mo -1.67 0.97 -0.07", "Se 0.00 0.00 -1.68", "Se 1.63 -2.82 1.62", "Se 3.25 0.00 1.62", "Se 1.63 2.82 1.62", "Se -3.25 0.00 1.62", "Se -1.63 -2.82 1.62", "Se -1.63 2.82 1.62"]}], "lowest_neutral_shapes_of_the_search": [{"method": "r²SCAN+rVV10, roughly, in the small cell", "above_the_lowest_eV": 0.0, "net_spin_μB": 0, "structure": "One Si lies 0.54 Å inwards from a site of Se, with 3 Mo at 2.37 Å and 1 Se at 2.64 Å."}, {"method": "r²SCAN+rVV10, roughly, in the small cell", "above_the_lowest_eV": 0.38, "net_spin_μB": 2, "structure": "One Si lies 0.12 Å inwards and 0.06 Å sideways from a site of Se, with 3 Mo at 2.44, 2.49 and 2.52 Å."}, {"method": "r²SCAN+rVV10, roughly, in the small cell", "above_the_lowest_eV": 2.43, "net_spin_μB": 0, "structure": "One Si lies 1.45 Å from the sheet's middle plane, with 2 Se at 2.24 and 2.69 Å and 3 Mo at 2.33, 2.51 and 2.84 Å. A site of Se is empty, and around it Mo–Mo is 2.80, 3.24 and 3.43 Å, against 3.30 Å in the perfect sheet. Of the host's atoms, these have drawn together: Mo–Mo from 3.30 to 2.80 Å. Of the host's atoms, these have drawn apart: Mo–Se from 2.53 to 3.75 Å."}], "run_times": ["r²SCAN+rVV10 single point in our DFT code (48 atoms): 16 s on 4 vCPUs (AMD EPYC).", "r²SCAN+rVV10 rough relaxations of the search, up to eight in turn, in our DFT code, 18 runs (48 atoms): 45 to 1,204 s each on 4 vCPUs (AMD EPYC, Intel Xeon).", "relaxations with a learned potential, and not DFT (48 atoms): 9 s on one shared H100.", "relaxations with the learned potential PET-MAD, and not DFT (48 atoms): 70 s on 16 vCPUs (AMD EPYC).", "r²SCAN+rVV10 single point in our DFT code, 5 runs (108 atoms): 37 to 132 s each on 16 vCPUs (AMD EPYC).", "r²SCAN+rVV10 relaxation in our DFT code, 8 runs (108 atoms): 73 to 271 s each on 16 vCPUs (AMD EPYC, Intel Xeon).", "HSE06 single point in our DFT code (108 atoms): 18 s on one H200.", "HSE06 relaxation in our DFT code, 3 runs (108 atoms): 171 to 602 s each on 16 vCPUs (AMD EPYC).", "HSE06 relaxation in our DFT code, 3 runs (108 atoms): 18 to 24 s each on one H200.", "HSE06 relaxation in our DFT code (108 atoms): 20 s on one H100.", "HSE06 search for a lower electronic state in our DFT code (108 atoms): 48 s on one H100.", "screened hybrid single point in our DFT code (108 atoms): 23 s on one H200.", "screened hybrid single point with a search for a lower electronic state in our DFT code (108 atoms): 131 s on one H100.", "rev-vdW-DF2 single point in our DFT code (108 atoms): 30 s on 16 vCPUs (AMD EPYC).", "rev-vdW-DF2 relaxation with a search for a lower electronic state in our DFT code, 4 runs (108 atoms): 98 to 193 s each on 16 vCPUs (AMD EPYC).", "HSE06 search for a lower electronic state in our DFT code, 3 runs (108 atoms): 38 to 67 s each on one H200.", "r²SCAN+rVV10 search for a lower electronic state in our DFT code, 3 runs (108 atoms): 237 to 534 s each on 16 vCPUs (AMD EPYC).", "screened hybrid single point with a search for a lower electronic state in our DFT code, 3 runs (108 atoms): 39 to 93 s each on one H200.", "r²SCAN+rVV10 spin–orbit single point in our DFT code (108 atoms): 14 s on one H200.", "r²SCAN+rVV10 spin–orbit single point with a search for a lower electronic state in our DFT code, 3 runs (108 atoms): 18 to 34 s each on one H200.", "r²SCAN+rVV10 single point in our DFT code (243 atoms): 17 s on one H200.", "r²SCAN+rVV10 relaxation in our DFT code, 3 runs (243 atoms): 15 to 26 s each on one H200."]}